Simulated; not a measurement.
{"material": "amorphous SiO₂/largely crystalline HfO₂ with an oxide layer of 75% Be and 25% Ca", "family": "dipole layers between amorphous silica and largely crystalline hafnia", "design": {"dopant": "Be", "codopant": "Ca", "share": 25}, "added_cations_1e14_per_cm2": {"Be": 5.44, "Ca": 1.81}, "method": "Learned potentials made this structure. NEP89 quenched the two films, and PET-MAD relaxed them, and then, with every mass set to 25 u, melted the middle of the stack at 5000 K, held it at 3200 K for 4.5 ps, cooled it to 1400 K in 9 ps and then to 100 K, and relaxed it. r²SCAN at 500 eV (PAW, Γ point, dipole correction) then relaxed it for up to 12 steps, towards 0.12 eV/Å. Atoms tagged 0 stayed where the potentials put them, and those tagged 2 moved as one body. The undoped stacks' and crystalline oxides' values were calculated beforehand in the DFT code, with the same PAW files. A threshold shift is the vacuum step of a blank, which is the same stack with a layer of HfO₂, less this stack's.", "check_against_measurements": "This method missed its check: for six elements, differences between mean shifts were 0.32 V off, where 0.25 was allowed and predicting no change gives 0.44. That supports a large change's direction, and not its size. The other quantities are unchecked. No measured shift was compared for Be. No measured shift was compared for Ca.", "limits": "There is no silicon channel, gate metal or fixed charge, and the layer was put at the interface by hand. The potentials have no explicit long-range electrostatics. PET-MAD's energies favour large dipoles more than r²SCAN's do, so it probably exaggerates differences between layers. The slab's free faces can set its gap. The melt's height is fixed by an assumed volume for each oxide, which the added thickness mostly repeats.", "note": "This is one small glass. Its step scatters from glass to glass by 0.6 to 1.2 V, depending on the layer, so only the mean of many is a prediction. A state's shares are as the DFT code divides it among the atoms, and another division would give other shares.", "zero_of_the_shifts": "The blank only adds HfO₂ to HfO₂, which should shift nothing, yet its vacuum step lies 0.26 ± 0.05 V from that of the stack with no layer, for an unknown cause. So the zero of these shifts is unsure by about that much, and those from the blank were mostly more negative than the measured ones. This layer's mean shift is negative from the blank and positive from the stack with no layer, so the calculation doesn't show which way it moves a threshold.", "threshold_shift_of_all_cells_V": {"mean": -0.222, "standard_error": 0.069, "cells": 128, "mean_from_the_stack_with_no_layer": 0.042}, "r2SCAN": {"vacuum_step_hafnia_less_silica_eV": -1.106, "slab_gap_eV": 4.156, "highest_filled_state_shares": {"Si": 0.02, "O": 0.95, "Hf": 0.02, "Be": 0.01, "Ca": 0.01}, "lowest_empty_state_shares": {"Si": 0.0, "O": 0.4, "Hf": 0.6, "Be": 0.0, "Ca": 0.0}, "threshold_shift_V": -0.986, "largest_force_left_eV_per_angstrom": 0.118, "dopants": {"Be": {"effective_coordination_number": 3.13, "oxygen_bond_angstrom": 1.582, "share_of_its_oxygens_on_Si": 0.64, "share_of_its_oxygens_on_Hf": 0.36}, "Ca": {"effective_coordination_number": 5.76, "oxygen_bond_angstrom": 2.456, "share_of_its_oxygens_on_Si": 0.64, "share_of_its_oxygens_on_Hf": 0.71}}, "Si_O_Si_bridges": 40, "oxygens_on_one_Si": 17, "O_O_bonds": 0}, "structure_from_the_learned_potentials": {"cell_angstrom": [10.5, 10.5, 28.0], "elements": "Si O Si Si Si O O O O Si O O Si O O O O O Si O O Si O O Si Si O Si O Si O O O O Si O O Si O Si O O O Si Si O Si Si Si O Si O O O Si O O O O O O O O Si O O O O O Si O O O Hf Hf Hf Hf Hf Hf O Hf O Hf O O O O O Hf Hf O O O O Hf O O O Hf O O O O O Hf O O O O Hf Hf Hf Hf O O O O O O O O Hf O Hf O O O Hf O O O O Hf O O O O Hf O Hf O O Hf O Be O Be Be Ca O Ca O O Be O Be O O Be O", "tags": "1111011000111011111000110010011000100100011110010011110001100100001101111212212111112121222112222111121212112122121122111121122111221122222212221111111111111111", "positions_angstrom": [[9.256, 8.348, 12.101], [9.365, 9.972, 12.041], [7.095, 4.535, 15.506], [2.184, 7.109, 9.583], [8.864, 7.868, 6.433], [9.462, 4.235, 10.315], [2.341, 7.956, 10.965], [5.533, 2.681, 6.771], [7.373, 4.471, 6.131], [2.384, 2.802, 8.986], [2.688, 8.666, 13.297], [1.249, 5.78, 9.947], [5.051, 3.508, 10.994], [10.433, 10.126, 8.662], [2.384, 1.474, 12.637], [8.712, 1.049, 9.95], [9.004, 7.885, 10.539], [3.047, 1.504, 9.797], [7.853, 7.462, 9.464], [9.747, 3.645, 5.482], [7.304, 3.575, 8.575], [9.928, 2.061, 5.862], [1.806, 3.669, 18.785], [7.911, 7.886, 12.927], [4.35, 5.27, 8.891], [6.373, 3.944, 7.281], [0.07, 7.665, 12.833], [0.784, 9.171, 7.649], [3.167, 4.187, 8.771], [1.626, 4.921, 13.393], [2.72, 3.856, 13.934], [6.188, 0.344, 5.752], [8.029, 0.079, 7.597], [1.421, 7.861, 8.335], [0.537, 4.463, 10.6], [2.064, 2.247, 7.523], [4.922, 0.519, 8.105], [5.763, 8.981, 10.93], [10.311, 8.581, 6.512], [8.949, 4.845, 6.264], [3.718, 6.763, 8.97], [0.529, 5.455, 14.508], [6.766, 3.536, 16.984], [8.478, 4.584, 9.102], [4.588, 0.879, 9.635], [1.906, 10.106, 6.966], [2.13, 1.106, 6.39], [8.22, 0.484, 11.441], [5.07, 1.144, 6.604], [5.334, 5.141, 7.622], [2.974, 2.178, 13.962], [5.612, 4.262, 14.876], [6.912, 10.029, 11.301], [7.674, 5.879, 9.564], [7.746, 10.481, 5.992], [3.649, 1.097, 5.806], [9.071, 6.394, 5.758], [5.224, 4.896, 10.178], [5.482, 2.101, 10.234], [9.815, 1.931, 7.491], [0.899, 1.515, 5.391], [4.543, 9.988, 10.429], [9.45, 4.824, 7.82], [9.256, 0.728, 8.43], [8.181, 7.773, 7.918], [7.981, 8.925, 5.552], [0.723, 4.346, 12.177], [4.977, 8.077, 11.996], [8.751, 1.072, 5.274], [7.633, 7.174, 14.371], [6.4, 8.094, 9.746], [1.164, 3.066, 9.985], [5.088, 8.982, 18.38], [7.064, 9.095, 22.296], [5.201, 7.547, 16.962], [8.814, 6.511, 21.198], [5.312, 1.259, 21.195], [3.559, 4.845, 18.572], [5.312, 6.508, 21.198], [4.605, 1.866, 14.052], [6.437, 2.573, 13.686], [7.746, 1.589, 12.504], [7.079, 4.76, 18.625], [5.463, 6.242, 18.775], [1.811, 10.39, 22.666], [6.748, 0.903, 16.983], [0.067, 5.102, 20.718], [1.788, 6.237, 19.033], [0.063, 9.098, 22.297], [1.812, 6.509, 21.202], [0.06, 10.352, 20.713], [1.839, 1.011, 19.076], [0.302, 3.601, 16.679], [3.561, 10.347, 20.711], [0.063, 3.845, 22.299], [7.064, 2.372, 20.907], [1.81, 2.696, 22.722], [7.941, 3.198, 14.919], [8.854, 7.269, 17.257], [7.3, 8.46, 17.506], [0.136, 6.02, 17.004], [8.814, 7.946, 22.724], [7.443, 5.724, 16.721], [5.312, 10.388, 22.668], [6.926, 10.187, 18.502], [0.064, 7.628, 20.907], [0.223, 0.948, 17.055], [3.616, 3.489, 17.05], [8.811, 10.388, 22.672], [3.547, 10.223, 18.637], [8.814, 1.26, 21.197], [3.563, 9.095, 22.296], [0.188, 10.263, 18.581], [1.813, 7.949, 22.726], [3.639, 0.964, 17.149], [3.527, 8.494, 16.142], [7.065, 10.345, 20.711], [3.562, 7.621, 20.91], [10.26, 8.542, 17.691], [2.003, 8.995, 18.512], [5.295, 3.665, 19.008], [5.218, 2.291, 17.483], [0.062, 2.38, 20.904], [1.862, 2.214, 17.123], [3.528, 6.252, 17.09], [7.064, 7.622, 20.908], [8.81, 5.138, 22.669], [1.819, 7.467, 17.23], [8.856, 3.686, 18.691], [8.775, 0.506, 18.951], [5.313, 2.696, 22.721], [3.559, 5.095, 20.715], [0.102, 4.698, 18.632], [5.322, 0.975, 19.124], [7.06, 5.096, 20.713], [3.562, 2.372, 20.908], [5.311, 5.137, 22.671], [3.561, 3.844, 22.299], [8.814, 2.696, 22.725], [1.81, 1.261, 21.193], [9.054, 7.478, 15.179], [5.313, 7.947, 22.722], [7.063, 3.844, 22.297], [1.813, 5.139, 22.678], [2.594, 8.522, 14.816], [8.767, 6.264, 19.04], [0.31, 4.898, 15.902], [0.082, 7.198, 14.476], [8.795, 2.164, 16.864], [5.975, 3.839, 12.26], [4.805, 5.771, 13.364], [2.103, 1.759, 15.224], [7.585, 5.575, 14.202], [1.72, 7.605, 12.536], [6.197, 7.552, 15.092], [3.49, 8.526, 12.018], [3.509, 3.429, 11.368], [1.246, 7.865, 15.317], [2.66, 2.169, 11.39], [2.468, 6.2, 12.917]]}, "structure_after_r2SCAN": {"cell_angstrom": [10.5, 10.5, 28.0], "elements": "Si O Si Si Si O O O O Si O O Si O O O O O Si O O Si O O Si Si O Si O Si O O O O Si O O Si O Si O O O Si Si O Si Si Si O Si O O O Si O O O O O O O O Si O O O O O Si O O O Hf Hf Hf Hf Hf Hf O Hf O Hf O O O O O Hf Hf O O O O Hf O O O Hf O O O O O Hf O O O O Hf Hf Hf Hf O O O O O O O O Hf O Hf O O O Hf O O O O Hf O O O O Hf O Hf O O Hf O Be O Be Be Ca O Ca O O Be O Be O O Be O", "tags": "1111011000111011111000110010011000100100011110010011110001100100001101111212212111112121222112222111121212112122121122111121122111221122222212221111111111111111", "positions_angstrom": [[9.362, 8.38, 12.068], [9.459, 10.005, 12.0], [7.248, 4.578, 15.47], [2.197, 7.12, 9.58], [8.864, 7.868, 6.433], [9.473, 4.252, 10.325], [2.397, 7.99, 10.943], [5.533, 2.681, 6.771], [7.373, 4.471, 6.131], [2.384, 2.802, 8.986], [2.785, 8.7, 13.27], [1.258, 5.802, 9.955], [5.106, 3.523, 10.983], [10.433, 10.126, 8.662], [2.479, 1.47, 12.646], [8.728, 1.078, 9.938], [9.081, 7.896, 10.514], [3.066, 1.511, 9.802], [7.899, 7.47, 9.471], [9.747, 3.645, 5.482], [7.304, 3.575, 8.575], [9.928, 2.061, 5.862], [1.972, 3.678, 18.779], [8.027, 7.934, 12.912], [4.35, 5.27, 8.891], [6.373, 3.944, 7.281], [0.174, 7.701, 12.804], [0.784, 9.171, 7.649], [3.167, 4.187, 8.771], [1.72, 4.943, 13.363], [2.802, 3.871, 13.912], [6.188, 0.344, 5.752], [8.029, 0.079, 7.597], [1.421, 7.861, 8.335], [0.554, 4.475, 10.6], [2.064, 2.247, 7.523], [4.922, 0.519, 8.105], [5.836, 9.019, 10.948], [10.311, 8.581, 6.512], [8.949, 4.845, 6.264], [3.718, 6.763, 8.97], [0.644, 5.487, 14.489], [6.898, 3.583, 16.944], [8.483, 4.587, 9.11], [4.611, 0.894, 9.635], [1.906, 10.106, 6.966], [2.13, 1.106, 6.39], [8.291, 0.513, 11.438], [5.07, 1.144, 6.604], [5.334, 5.141, 7.622], [3.084, 2.202, 13.95], [5.755, 4.321, 14.837], [6.974, 10.064, 11.341], [7.692, 5.891, 9.58], [7.746, 10.481, 5.992], [3.649, 1.097, 5.806], [9.071, 6.394, 5.758], [5.238, 4.918, 10.174], [5.516, 2.117, 10.205], [9.815, 1.931, 7.491], [0.899, 1.515, 5.391], [4.603, 10.017, 10.455], [9.45, 4.824, 7.82], [9.256, 0.728, 8.43], [8.181, 7.773, 7.918], [7.981, 8.925, 5.552], [0.788, 4.359, 12.17], [5.053, 8.086, 11.991], [8.751, 1.072, 5.274], [7.779, 7.213, 14.352], [6.469, 8.143, 9.759], [1.16, 3.084, 9.962], [5.254, 9.01, 18.334], [7.239, 9.074, 22.284], [5.345, 7.588, 16.937], [8.989, 6.49, 21.185], [5.486, 1.239, 21.182], [3.726, 4.859, 18.553], [5.486, 6.488, 21.186], [4.72, 1.921, 14.015], [6.551, 2.624, 13.674], [7.844, 1.632, 12.491], [7.247, 4.777, 18.6], [5.642, 6.254, 18.738], [1.985, 10.369, 22.653], [6.916, 0.931, 16.967], [0.242, 5.082, 20.705], [1.946, 6.246, 19.011], [0.238, 9.077, 22.284], [1.986, 6.489, 21.189], [0.234, 10.331, 20.7], [2.01, 1.015, 19.066], [0.473, 3.627, 16.66], [3.735, 10.326, 20.698], [0.238, 3.825, 22.286], [7.238, 2.352, 20.894], [1.985, 2.675, 22.71], [8.085, 3.244, 14.883], [9.017, 7.295, 17.244], [7.481, 8.496, 17.492], [0.298, 6.04, 16.984], [8.988, 7.926, 22.712], [7.649, 5.738, 16.681], [5.486, 10.367, 22.655], [7.101, 10.216, 18.481], [0.238, 7.607, 20.894], [0.39, 0.963, 17.056], [3.784, 3.521, 17.035], [8.985, 10.368, 22.659], [3.719, 10.245, 18.627], [8.988, 1.239, 21.184], [3.738, 9.075, 22.283], [0.355, 10.272, 18.569], [1.987, 7.929, 22.713], [3.81, 0.993, 17.143], [3.678, 8.508, 16.092], [7.239, 10.325, 20.699], [3.736, 7.601, 20.897], [10.433, 8.55, 17.683], [2.184, 9.015, 18.471], [5.468, 3.673, 19.002], [5.382, 2.313, 17.476], [0.237, 2.359, 20.891], [2.025, 2.227, 17.124], [3.689, 6.279, 17.083], [7.238, 7.602, 20.895], [8.984, 5.117, 22.656], [1.975, 7.49, 17.203], [9.018, 3.698, 18.654], [8.947, 0.529, 18.948], [5.487, 2.675, 22.708], [3.733, 5.074, 20.703], [0.27, 4.714, 18.614], [5.494, 0.983, 19.11], [7.235, 5.076, 20.7], [3.736, 2.352, 20.895], [5.485, 5.116, 22.658], [3.736, 3.823, 22.286], [8.989, 2.676, 22.712], [1.984, 1.241, 21.181], [9.199, 7.513, 15.159], [5.488, 7.926, 22.709], [7.237, 3.823, 22.284], [1.987, 5.118, 22.665], [2.714, 8.549, 14.789], [8.938, 6.271, 19.02], [0.456, 4.927, 15.886], [0.203, 7.237, 14.46], [8.971, 2.198, 16.824], [6.06, 3.858, 12.222], [4.936, 5.814, 13.3], [2.261, 1.765, 15.233], [7.719, 5.619, 14.158], [1.814, 7.637, 12.518], [6.358, 7.596, 15.087], [3.569, 8.554, 11.989], [3.57, 3.43, 11.369], [1.378, 7.887, 15.297], [2.753, 2.159, 11.403], [2.565, 6.216, 12.873]]}, "run_times": ["melt and quench of 2 cells with the learned potential PET-MAD, 64 runs (160 atoms): 3,147 to 11,234 s each on 4 vCPUs (AMD EPYC, Intel Xeon).", "r²SCAN relaxation, 128 runs (160 atoms): 100 to 1,109 s each on 16 vCPUs (AMD EPYC, Intel Xeon).", "HSE06 single point, 4 runs (160 atoms): 388 to 697 s each on 16 vCPUs (AMD EPYC, Intel Xeon)."]}